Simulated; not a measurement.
{"formula": "ScPdCu", "space_group": "Cmcm", "property": "plasma frequency and Fermi velocity", "method": {"name": "r²SCAN", "program": "The DFT code and BoltzTraP2 26.3.1", "known_error": "In our tests on 28 metals, its plasma frequencies missed the measured ones by 13% in the median and were mostly too high, most of all in the magnets Fe and FeSn, at 1.7 and 2.6 times the measured."}, "notes": ["BoltzTraP2 interpolated the bands from 2443 irreducible k-points. The sums over the Fermi surface are at 300 K, without spin–orbit coupling. The plasma frequency is Drude's, unscreened. All electrons are taken to have one mean free path λ, which isn't calculated. Correlations that make electrons heavier are left out."], "structure": {"cell": {"a": 4.258, "b": 8.967, "c": 5.118}, "sites": [["Sc", "4c", 0, 0.2924, 0.25], ["Pd", "4c", 0, 0.5975, 0.25], ["Cu", "4a", 0, 0, 0]], "relaxed_in": "r²SCAN", "starting_structure": "a calculated one from the Alexandria database"}, "values": {"plasma_frequency_eV": 4.56, "rms_fermi_velocity_1e5_m_per_s": 4.52, "resistivity_times_mean_free_path_1e-16_ohm_m2": 12.2, "lowest_plasma_frequency_eV": 4.07, "highest_plasma_frequency_eV": 5.15, "resistivity_times_mean_free_path_along_best_axis_1e-16_ohm_m2": 11.0, "resistivity_times_mean_free_path_along_worst_axis_1e-16_ohm_m2": 13.5}, "ground_state": {"method": "r²SCAN", "program": "dft", "energy_above_hull_meV_per_atom": 43, "magnetic_order": "none"}, "notes_on_the_results": {"notes": ["The plasma frequency is 5.15 eV along a, 4.40 along c and 4.07 along b, with a root mean square of 4.56. On their own k-mesh, these sums have 0.64 states per eV and atom at the Fermi level.", "The resistivity times λ is 11.0 × 10⁻¹⁶ Ω m² along a, 12.4 along c and 13.5 along b, with a harmonic mean of 12.2."]}, "run_times": {"this_property": ["r²SCAN single point with band energies (6 atoms, 480 k-points, bands at 156 k-points): 16 s on 4 vCPUs (AMD EPYC).", "r²SCAN single point with band energies, 7 runs (6 atoms, 480 k-points): from 8 s (bands at 1,222 k-points) to 15 s (bands at 1,221 k-points) on 16 vCPUs (AMD EPYC), summing to 80 s.", "BoltzTraP2, band interpolation and Boltzmann transport, 4 runs (6 atoms, 5 bands): from 5 s (156 irreducible k-points) to 35 s (2,443 irreducible k-points) on 4 vCPUs (AMD EPYC), summing to 54 s.", "Together these used 26 vCPU-minutes."]}}